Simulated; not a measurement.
{"formula": "BaZrF6", "space_group": "P2_1/c", "property": "Seebeck coefficient against doping and temperature", "of": {"carriers": "holes"}, "method": {"name": "Boltzmann equation at a constant relaxation time, on HSE06's bands with spin–orbit coupling, as our own script fitted them to its levels and r²SCAN's", "program": "The DFT code and BoltzTraP2 26.3.1", "known_error": "In our only tests with gaps over 1 eV in r²SCAN, on three oxides and TiCoSb, whose gaps reach 2.2 eV, it fell short of all 14 measured coefficients, typically by a third. Our checks add no k-points between the lines that a note describes, so a value can occasionally be off by several times what they show, above all where many bands cross near an edge, as in a supercell."}, "notes": ["Each mass is that of one parabolic band with as many holes and the same conductivity or Seebeck coefficient.", "The values without an axis are for grains of all orientations side by side. In so low a symmetry the axes are the conductivity's principal ones, which are found anew at each doping and temperature.", "While one sign of carrier conducts, the coefficient depends on how the relaxation time changes with energy, and not on its length. The second set of values has scattering in proportion to the density of states, which in doped crystals missed measurements by more, nearly always falling short, and sometimes had the wrong sign.", "Doping only moves the Fermi level in the static crystal's bands, which is crude at 10²¹ per cm³. Phonon drag and polarons are left out, and whether the crystal can be so doped or so heated isn't calculated.", "The remaining notes are on the crystal's structure and ground state.", "The gap of a halide in r²SCAN is typically 25 to 35% too narrow, by our tests."], "caution": "Some of these results are doubtful; see the notes after them.", "structure": {"cell": {"a": 6.527, "b": 9.502, "c": 9.199, "beta": 127.25}, "sites": [["Ba", "4e", 0.0892, 0.181, 0.3618], ["Zr", "4e", 0.3802, 0.5362, 0.6355], ["F", "4e", 0.0485, 0.0316, 0.8855], ["F", "4e", 0.1803, 0.719, 0.5302], ["F", "4e", 0.228, 0.04, 0.6777], ["F", "4e", 0.3371, 0.1551, 0.2106], ["F", "4e", 0.426, 0.6041, 0.8595], ["F", "4e", 0.483, 0.6234, 0.4707]], "relaxed_in": "r²SCAN", "starting_structure": "a measured one from the Crystallography Open Database"}, "values": {"net_doping_per_cm3": [1e+18, 1e+19, 1e+20, 1e+21], "seebeck_coefficient_microvolt_per_K": {"300 K": [759, 561, 364, 178], "600 K": [835, 637, 438, 242], "900 K": [876, 678, 479, 282]}, "seebeck_coefficient_with_scattering_by_density_of_states_microvolt_per_K": {"300 K": [663, 465, 269, 92], "600 K": [774, 576, 378, 185], "900 K": [830, 631, 433, 237]}, "seebeck_coefficient_by_axis_microvolt_per_K": {"best conducting": {"300 K": [794, 596, 398, 200], "600 K": [839, 640, 442, 242], "900 K": [870, 672, 474, 275]}, "second": {"300 K": [716, 518, 322, 142], "600 K": [823, 625, 427, 234], "900 K": [875, 676, 478, 282]}, "third": {"300 K": [776, 578, 380, 188], "600 K": [847, 648, 450, 253], "900 K": [892, 694, 495, 298]}}, "conductivity_over_relaxation_time_1e18_per_ohm_m_s": {"300 K": [0.0026, 0.026, 0.25, 2.1], "600 K": [0.0013, 0.013, 0.13, 1.2], "900 K": [0.00088, 0.0088, 0.087, 0.83]}, "conductivity_over_relaxation_time_by_axis_1e18_per_ohm_m_s": {"best conducting": {"300 K": [0.0032, 0.032, 0.32, 3.0], "600 K": [0.0019, 0.019, 0.19, 1.8], "900 K": [0.0013, 0.013, 0.13, 1.2]}, "second": {"300 K": [0.0032, 0.031, 0.3, 2.1], "600 K": [0.0013, 0.013, 0.13, 1.1], "900 K": [0.00084, 0.0084, 0.083, 0.79]}, "third": {"300 K": [0.0013, 0.013, 0.13, 1.2], "600 K": [0.00075, 0.0075, 0.075, 0.7], "900 K": [0.00054, 0.0054, 0.053, 0.51]}}, "fermi_level_below_the_valence_band_top_eV": {"300 K": [-0.17, -0.11, -0.05, 0.01], "600 K": [-0.41, -0.29, -0.17, -0.05], "900 K": [-0.67, -0.49, -0.31, -0.13]}, "conductivity_mass_in_electron_masses": {"300 K": [11, 11, 11, 13], "600 K": [21, 21, 22, 23], "900 K": [32, 32, 32, 34]}, "seebeck_mass_in_electron_masses": {"300 K": [7.8, 7.8, 7.9, 7.9], "600 K": [7.0, 7.0, 7.0, 6.8], "900 K": [6.5, 6.5, 6.4, 6.3]}, "highest_power_factor_over_relaxation_time_1e10_W_per_m_K2_s": {"300 K": 6.7, "600 K": 7.1, "900 K": 6.6}, "doping_at_that_power_factor_per_cm3": {"300 K": 1e+21, "600 K": 1e+21, "900 K": 1e+21}, "seebeck_coefficient_at_that_power_factor_microvolt_per_K": {"300 K": 181, "600 K": 242, "900 K": 282}, "gap_of_these_bands_eV": 8.79}, "ground_state": {"method": "r²SCAN", "program": "dft", "energy_above_hull_meV_per_atom": 0, "magnetic_order": "none"}, "notes_on_the_results": {"notes": ["The holes are so heavy that they may hop rather than move in bands, which the calculation assumes.", "The bands are r²SCAN's, corrected by a fit to HSE06's own levels at 36 k-points. Near the edges the fit misses a point that is left out of it by about 2 meV, on average.", "The bands have a gap of 8.79 eV, against a gap of 7.27 eV in r²SCAN with spin–orbit coupling.", "Within 0.3 eV of their top, the valence bands have maxima at Γ (one valley), at the zone-boundary point k = (0.5, 0, 0) (one valley, 0.04 eV lower), at a point near k = (0.03, 0, 0.26) (one valley, 0.10 eV lower), at the zone-boundary point k = (0, 0.5, 0.5) (one valley, 0.13 eV lower) and further off at other points. Here k is in the reciprocal axes of the conventional cell. Valleys with a barrier of under 15 meV between them count as one. Where two bands cross, the interpolation can make the crossing look like a valley.", "The sums count the calculated bands' states within 1.2 eV of the band edges, with BoltzTraP2's limit on the Fermi function's argument (fd._FD_XMAX) set to 60. For the second set, our script finds the mean squared velocity at each energy in bins of 0.005 meV, on up to eight randomly shifted k-meshes.", "BoltzTraP2 interpolated the bands from 238 k-points that symmetry leaves distinct, and misses further points near the edges by about 1 meV. The crystal's lattice planes lie up to 9.5 Å apart, so each k-point near a band edge was put on a line of 12 across the zone, at right angles to those planes. As a check, the sums were repeated with lines of half as many, and with a Fourier series that is smoother from one line to the next, each time with other random shifts. That changes the given tables of Seebeck coefficients and conductivities by 5% or less, with a coefficient's size taken as at least 86 μV/K and at most 500.", "The highest power factor is sought among the dopings of 10¹⁷ to 10²¹ per cm³ that give the coefficient the carriers' own sign, and leave the Fermi level within 0.5 eV of the gap. At 600 and 900 K it is still rising at one of those limits."]}, "run_times": {"this_property": ["r²SCAN+SOC single point with band energies, 4 runs (32 atoms, 24 k-points): from 23 s (bands at 6 k-points) to 70 s (bands at 41 k-points) on 16 vCPUs (AMD EPYC), summing to 3.0 min.", "Gaussian-process model of a hybrid's correction to the bands, 3 runs: 1 to 2 s each on 4 vCPUs (Intel Xeon), summing to 5 s.", "HSE06+SOC single point with band energies, 5 runs (32 atoms, 8 k-points, bands at 6 k-points, light settings): 83 s to 1.8 min each on 32 vCPUs (AMD EPYC), summing to 7.9 min.", "r²SCAN+SOC single point with band energies, 4 runs (32 atoms, 24 k-points): from 81 s (bands at 46 k-points) to 2.4 min (bands at 47 k-points) on 16 vCPUs (Intel Xeon), summing to 8.1 min.", "BoltzTraP2, band interpolation and Boltzmann transport, 3 runs (32 atoms, 44 bands): from 53 s (126 irreducible k-points) to 75 s (238 irreducible k-points) on 4 vCPUs (Intel Xeon), summing to 3.4 min.", "BoltzTraP2, band interpolation and search for valleys (32 atoms, 44 bands, 58 irreducible k-points): 2 s on 4 vCPUs (Intel Xeon).", "Together these used 7.4 vCPU-hours."]}}